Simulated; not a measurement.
{"formula": "LaYRhPt", "space_group": "Amm2", "property": "optical response and colour of a metal", "method": {"name": "r²SCAN", "program": "dft", "known_error": "In our tests on 21 metals, its reflectance near 633 nm missed the measured one by 4 percentage points in the median, but by 19 to 28 in copper, TiN and AuAl₂, and in an earlier test by 38 in VN."}, "notes": ["The spectrum is that of independent particles, without local fields or spin–orbit coupling. The free electrons' damping isn't calculated, but taken as 0.1 eV. The transitions between bands are smeared by 0.1 eV, and their lifetimes, which would smooth peaks and dips, are left out.", "A reflectance is a flat surface's at normal incidence, and the colour is that of its mirror reflection in daylight. They and ε are means over polarisations. The film is free-standing and has that mean ε, and the sunlight is AM1.5G. The sphere is far smaller than the wavelength, and a value for a range is a mean over photon energy.", "r²SCAN misplaces the f levels of La, so the transitions from or to them are unreliable.", "The lowest plasmon is taken as the first energy at which ε₁ rises through zero with an ε₂ under 2, or under 5 if that zero is sharp. The strongest peak of energy loss can lie far higher. Over 8 eV ε₁ often grazes zero, so the plasmon can be many eV wide, and another zero could have counted. Its energy hasn't been tested against measurement."], "values": {"unscreened_plasma_energy_of_free_electrons_eV": 3.98, "least_unscreened_plasma_energy_over_polarisations_eV": 3.35, "polarisation_of_plasmon_and_onset": "along a", "lowest_plasmon_eV": 11.55, "interband_onset_eV": null, "reflectance_percent": {"450 nm": 51, "550 nm": 51, "633 nm": 54, "650 nm": 54}, "permittivity_at_633_nm": {"ε1": 2.1, "ε2": 21}, "interband_ε2": {"0.5 eV": 25, "0.75 eV": 25, "1 eV": 34, "1.25 eV": 28, "1.5 eV": 23, "2 eV": 20, "3 eV": 14, "5 eV": 7.9}, "colour_CIELAB": {"L*": 77, "a*": 0, "b*": 1, "C*": 1}, "sunlight_absorbed_by_an_opaque_piece_percent": 45, "daylight_through_a_10_nm_film_percent": 23, "width_of_hyperbolic_range_eV": 0.0, "absorption_of_a_small_sphere_in_water_um2_per_um3": {"400 to 700 nm": 15, "700 to 1350 nm": 5.1}, "mean_interband_ε2_from_800_to_2500_nm": 27}, "structure": {"cell": {"a": 4.452, "b": 3.897, "c": 10.596}, "sites": [["La", "2a", 0, 0, 0], ["Y", "2b", 0.5, 0, 0.2829], ["Rh", "2a", 0, 0, 0.7446], ["Pt", "2b", 0.5, 0, 0.5662]], "relaxed_in": "r²SCAN", "starting_structure": "a calculated one from the Alexandria database"}, "ground_state": {"method": "r²SCAN", "program": "dft", "energy_above_hull_meV_per_atom": 34, "magnetic_order": "none"}, "notes_on_the_results": {"notes": ["The free electrons' plasma energy is 3.98 eV (4.3 along a, 4.2 along b and 3.3 along c). The plasmon is given for light polarised along a, where the crystal conducts best. That polarisation's ε₁ first rises through zero at 0.73 eV, but with an ε₂ of 28 that is too damped to count as a plasmon. The lowest zero that is sharp, or has little loss, is the plasmon at 11.55 eV.", "Up to 8 eV, the mean ε₂ of the transitions between bands has a local peak of 34 at 1.0 eV. For light polarised along a, the ε₂ of the transitions between bands is already over 1 at 0.3 eV, the lowest energy that is looked at, so no onset is given. A clear window, in which it stays under 1 just above the plasmon, is looked for only where the plasmon lies under 5 eV.", "At 633 nm, by axis, ε is −2.6 + 17i along a, −0.42 + 16i along b and 9.4 + 29i along c. Depending on the polarisation, it reflects 54% along a, 51% along b and 56% along c, a contrast of 5 points.", "The absorption of a small sphere of it in water has no strong, clear peak between 0.5 and 5 eV, but rises to 65 μm² per μm³ by 5 eV. The sphere's plasmon needs ε₁ near −3.5 and a small ε₂.", "From 0.92 eV to 2.06 eV, ε₁ is negative for one polarisation and positive for another, and that is the widest of several such stretches. But to count as hyperbolic it has to be larger in size than ε₂ in both, and no such range is 0.05 eV wide. Within that stretch it comes nearest at 1.28 eV, where ε is −3.4 + 33i along a, −6.6 + 24i along b and 14 + 27i along c."]}, "run_times": {"this_property": ["r²SCAN single point with independent-particle optics (4 atoms, 672 k-points, 336-point k-mesh for the optics, 84 bands, k·p interpolation between the k-points): 54 s on 4 vCPUs (AMD EPYC)."]}}